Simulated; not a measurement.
{"capacitor": "A film of tetragonal (P4mm) BaTiO₃ (001), 16 cation planes thick, ending in TiO₂ below and BaO above, at the polar bulk's lattice, between Cr(001) electrodes", "model": "It's a periodic stack at 0 K, which starts as one domain with abrupt, coherent interfaces, though the search may move their outermost anions. One slab of the electrode joins the film's top to the next image's bottom, which shorts the capacitor. The cell's area is 15.7 Å², each plane has 1 of the film's cations, and the electrodes are strained onto it. All but three planes at each face of the film move sideways as one, so in its middle the octahedra can't tilt, nor the film polarise in its plane. Each electrode is centred on the fourfold axis of a simple perovskite's cell, and the stack is held to whatever symmetry it has.", "method": "Plane-wave PAW DFT in VASP 6.6.1 at 520 eV, with 9 irreducible k-points, Gaussian smearing of 0.15 eV and no spin. For each face the learned potential PET-MAD proposed structures, from the registries that keep a simple perovskite's fourfold axis, at one orientation of the electrode. The whole stack's atoms and its third cell vector were then relaxed in r²SCAN+rVV10, with PET-MAD proposing the steps. Every other method is a single point on that structure. A barrier is the distance from the Fermi level to the film's band edge, extrapolated to its outermost cations along the straight line of the electrostatic potential at its middle's atoms, whose slope is the field. In a polar (001) fluorite that line is fitted with a tail from each face, which falls to 31% a plane, so its field is the one that the middle would have without the faces' distortions. r²SCAN+rVV10's edges are those of a crystal that repeats the film's middle, on a Γ-centred mesh and without spin–orbit coupling. Each other method's edges are those, moved by its difference from r²SCAN+rVV10 in the bulk. r²SCAN+rVV10, PBEsol, LDA and RPBE, whose gaps are too small, are each self-consistent in the whole stack. The values with HSE06's edges keep r²SCAN+rVV10's potential and Fermi level in the stack. The polarisation is the Berry phase of the crystal that repeats the middle, and the displacement field adds the electrons' response to the film's field, by PBEsol's optical permittivity. A layer's offset is null where it lacks a fifth or more of the bulk's anions. A contact is a pair within 1.2 times the sum of its covalent radii, and isn't a bond where anions lie between two metals.", "known_errors": "These ideal interfaces miss our marks against measured ones, which are rough, oxidised and full of defects. Our 52 barriers with HSE06's edges are a mean of 0.6 eV (28%) off, counting three that we couldn't calculate as wholly wrong, and their changes between electrodes 0.47 eV (94%), with 71% of signs right. In GaN the Fermi level always came out too near the valence band, by up to 1.2 eV. In our own tests, HSE06 in the whole stack differed from its edges alone by a mean of 0.15 eV, and by up to 0.7 (25%). An electrode twice as thick moved two stacks' barriers by up to 0.07 eV (3%), and Quantum ESPRESSO matched VASP's PBEsol barriers to a mean of 0.01 eV (under 1%). The barriers' changes on switching also miss our mark. Eight are a mean of 0.7 eV (130%) from measured ones, which is worse than guessing no change. SrRuO₃'s screening length on BaTiO₃ is 2.1 and 3.4 times two measured ones. An electrode twice as thick moved two stacks' changes by 0.05 eV (14 and 10%). Faces of nearly the same energy can have very different barriers, and the search can miss a lower one. Between HfO₂, Hf₀.₅Zr₀.₅O₂ and ZrO₂ on one electrode, beyond the usual shift between those films, 30% of the barriers differed by over 0.25 eV (14% of their mean), and the worst by 2.5 eV, which can reverse the change on switching. So such a difference may come from the face that was found, and not from the film or electrode.", "numerical_checks": {"polarised_upwards": "The relaxation took 30 DFT points, and left a largest force of 0.009 eV/Å. A single point with spin ended with moments of up to 2.38 µB, on Cr, and an energy 2.551 eV a cell lower. A finer k-mesh moves PBEsol's barriers by up to 0.085 eV (4.7% of its gap), and the voltage across the film from -0.479 to -0.554 V (by 16%). Spin moves r²SCAN+rVV10's barriers by up to 0.012 eV (0.5% of its gap), and the voltage across the film from -0.476 to -0.482 V (by 1%).", "polarised_downwards": "The relaxation took 20 DFT points, and left a largest force of 0.011 eV/Å. A single point with spin ended with moments of up to 2.38 µB, on Cr, and an energy 2.555 eV a cell lower. A finer k-mesh moves PBEsol's barriers by up to 0.085 eV (4.7% of its gap), and the voltage across the film from -0.484 to -0.559 V (by 16%). Spin moves r²SCAN+rVV10's barriers by up to 0.014 eV (0.6% of its gap), and the voltage across the film from -0.481 to -0.490 V (by 2%)."}, "doubts": ["Some of these results are doubtful; see the notes after them."], "the_film's_bulk": {"lattice": "stress-free", "atoms_in_its_cell": 5, "that_cell's_r²SCAN+rVV10_edges_A": [3.965, 3.965, 4.061], "angles_deg": [90.0, 90.0, 90.0], "gaps_eV": {"r²SCAN+rVV10": 2.23, "PBEsol": 1.83, "LDA": 1.78, "RPBE": 1.91, "TASK": 2.62, "HSE06": 3.33}, "the_polar_phase's_r²SCAN+rVV10_polarisation_across_the_film_uC_per_cm2": 34.4, "its_PBEsol_optical_permittivity": 5.65}, "the_electrodes": {"crystal": "bcc Cr", "face": "Cr(001)", "r²SCAN+rVV10_bulk_a_b_c_A": [2.82, 2.82, 2.82], "principal_strains_to_fit_the_film_percent": [-0.6, -0.6], "atomic_planes": 7, "atoms_in_its_first_plane": {"Cr": 2}}, "polarised_upwards": {"outcome": "Its polarisation reversed.", "between_the_outermost_cation_planes_A": 30.48, "r²SCAN+rVV10_in_the_middle": {"upward_polarisation_of_its_structure_at_no_field_uC_per_cm2": -36.8, "upward_displacement_field_uC_per_cm2": -37.6, "strain_across_the_film_percent": 0.1}, "r²SCAN+rVV10_cation_planes_from_the_bottom": {"height_A": [0.0, 2.04, 3.99, 6.08, 8.03, 10.12, 12.08, 14.18, 16.14, 18.24, 20.21, 22.31, 24.28, 26.39, 28.39, 30.48], "cations'_offset_above_their_layer's_anions_A": [-0.08, -0.1, -0.12, -0.11, -0.14, -0.12, -0.15, -0.13, -0.15, -0.14, -0.17, -0.17, -0.2, -0.22, -0.26, -0.6], "that_offset_in_the_bulk_A": [0.14, 0.13, 0.14, 0.13, 0.14, 0.13, 0.14, 0.13, 0.14, 0.13, 0.14, 0.13, 0.14, 0.13, 0.14, 0.13], "states_at_the_Fermi_level_per_eV_and_cation": [0.4, 0.011, 0.18, 0.0025, 0.18, 0.0023, 0.18, 0.0026, 0.22, 0.0036, 0.34, 0.0053, 0.52, 0.0056, 0.43, 0.039], "cations'_mean_Bader_charge_e": [1.85, 1.57, 2.28, 1.56, 2.28, 1.56, 2.28, 1.56, 2.28, 1.56, 2.27, 1.56, 2.25, 1.56, 2.19, 1.45]}, "r²SCAN+rVV10_interfaces": {"bottom": {"outermost_cations_to_the_electrode's_first_plane_A": 1.8, "that_plane's_buckling_A": 0.01, "outermost_non-metals'_heights_beyond_those_cations_A": {"O": [-0.08, -0.08]}, "contacts_from_the_film_to_the_electrode": [{"pair": "O–Cr", "per_nm2": 12.7, "shortest_and_mean_A": [1.88, 1.88]}, {"pair": "Ti–Cr", "per_nm2": 31.8, "shortest_and_mean_A": [2.67, 2.76]}], "Bader_charge_of_the_electrode's_nearer_half_e_per_nm2": 2.9, "outermost_non-metals'_mean_Bader_charges_e": {"O": -1.27}, "search": "Of 4 structures relaxed on PET-MAD, no other was distinct and low enough to try in DFT."}, "top": {"outermost_cations_to_the_electrode's_first_plane_A": 2.56, "that_plane's_buckling_A": 0.4, "outermost_non-metals'_heights_beyond_those_cations_A": {"O": [0.6]}, "contacts_from_the_film_to_the_electrode": [{"pair": "O–Cr", "per_nm2": 6.4, "shortest_and_mean_A": [1.75, 1.75]}, {"pair": "Ba–Cr", "per_nm2": 31.8, "shortest_and_mean_A": [2.76, 3.48]}], "Bader_charge_of_the_electrode's_nearer_half_e_per_nm2": 2.01, "outermost_non-metals'_mean_Bader_charges_e": {"O": -1.25}, "search": "Of 4 structures relaxed on PET-MAD, no other was distinct and low enough to try in DFT."}}, "r²SCAN+rVV10_structure": {"formula": "Ti8O24Ba8Cr14", "cell_A": [[3.965, 0.0, 0.0], [0.0, 3.965, 0.0], [0.0, 1.983, 43.235]], "atoms_x_y_z_A": "Cr 1.98 0.00 -4.58; Cr 3.97 1.98 -4.56; Cr 3.97 0.00 -3.12; Cr 1.98 1.98 -3.11; Cr 3.97 1.98 -1.80; Cr 1.98 0.00 -1.80; Ti 1.98 1.98 0.00; O 1.98 0.00 0.08; O 3.97 1.98 0.08; Ba 3.97 0.00 2.04; O 1.98 1.98 2.14; Ti 1.98 1.98 3.99; O 1.98 0.00 4.11; O 3.97 1.98 4.11; Ba 3.97 0.00 6.08; O 1.98 1.98 6.19; Ti 1.98 1.98 8.03; O 1.98 0.00 8.17; O 3.97 1.98 8.17; Ba 3.97 0.00 10.12; O 1.98 1.98 10.25; Ti 1.98 1.98 12.08; O 1.98 0.00 12.23; O 3.97 1.98 12.23; Ba 3.97 0.00 14.18; O 1.98 1.98 14.31; Ti 1.98 1.98 16.14; O 1.98 0.00 16.30; O 3.97 1.98 16.30; Ba 3.97 0.00 18.24; O 1.98 1.98 18.38; Ti 1.98 1.98 20.21; O 1.98 0.00 20.38; O 3.97 1.98 20.38; Ba 3.97 0.00 22.31; O 1.98 1.98 22.47; Ti 1.98 1.98 24.28; O 1.98 0.00 24.48; O 3.97 1.98 24.48; Ba 3.97 0.00 26.39; O 1.98 1.98 26.61; Ti 1.98 1.98 28.39; O 1.98 0.00 28.65; O 3.97 1.98 28.65; Ba 3.97 0.00 30.48; O 1.98 1.98 31.09; Cr 1.98 1.98 32.84; Cr 3.97 0.00 33.24; Cr 1.98 0.00 34.39; Cr 3.97 1.98 34.40; Cr 1.98 1.98 35.85; Cr 3.97 0.00 35.88; Cr 1.98 0.00 37.26; Cr 3.97 1.98 37.26"}}, "polarised_downwards": {"outcome": "It stays polar, with 107% of the bulk's polarisation across its middle.", "between_the_outermost_cation_planes_A": 30.48, "r²SCAN+rVV10_in_the_middle": {"upward_polarisation_of_its_structure_at_no_field_uC_per_cm2": -36.7, "upward_displacement_field_uC_per_cm2": -37.5, "strain_across_the_film_percent": 0.1}, "r²SCAN+rVV10_cation_planes_from_the_bottom": {"height_A": [0.0, 2.04, 3.99, 6.07, 8.03, 10.12, 12.08, 14.18, 16.14, 18.23, 20.2, 22.3, 24.27, 26.38, 28.38, 30.48], "cations'_offset_above_their_layer's_anions_A": [-0.08, -0.1, -0.12, -0.11, -0.14, -0.12, -0.14, -0.13, -0.15, -0.14, -0.17, -0.16, -0.2, -0.22, -0.26, -0.61], "that_offset_in_the_bulk_A": [-0.14, -0.13, -0.14, -0.13, -0.14, -0.13, -0.14, -0.13, -0.14, -0.13, -0.14, -0.13, -0.14, -0.13, -0.14, -0.13], "states_at_the_Fermi_level_per_eV_and_cation": [0.4, 0.011, 0.17, 0.0025, 0.18, 0.0023, 0.18, 0.0026, 0.22, 0.0036, 0.34, 0.0053, 0.52, 0.0056, 0.43, 0.039], "cations'_mean_Bader_charge_e": [1.85, 1.57, 2.28, 1.56, 2.28, 1.56, 2.28, 1.56, 2.28, 1.56, 2.27, 1.56, 2.25, 1.56, 2.19, 1.45]}, "r²SCAN+rVV10_interfaces": {"bottom": {"outermost_cations_to_the_electrode's_first_plane_A": 1.8, "that_plane's_buckling_A": 0.0, "outermost_non-metals'_heights_beyond_those_cations_A": {"O": [-0.08, -0.08]}, "contacts_from_the_film_to_the_electrode": [{"pair": "O–Cr", "per_nm2": 12.7, "shortest_and_mean_A": [1.88, 1.88]}, {"pair": "Ti–Cr", "per_nm2": 31.8, "shortest_and_mean_A": [2.68, 2.76]}], "Bader_charge_of_the_electrode's_nearer_half_e_per_nm2": 2.91, "outermost_non-metals'_mean_Bader_charges_e": {"O": -1.27}, "search": "Of 4 structures relaxed on PET-MAD, no other was distinct and low enough to try in DFT."}, "top": {"outermost_cations_to_the_electrode's_first_plane_A": 2.56, "that_plane's_buckling_A": 0.4, "outermost_non-metals'_heights_beyond_those_cations_A": {"O": [0.61]}, "contacts_from_the_film_to_the_electrode": [{"pair": "O–Cr", "per_nm2": 6.4, "shortest_and_mean_A": [1.75, 1.75]}, {"pair": "Ba–Cr", "per_nm2": 31.8, "shortest_and_mean_A": [2.76, 3.48]}], "Bader_charge_of_the_electrode's_nearer_half_e_per_nm2": 2.02, "outermost_non-metals'_mean_Bader_charges_e": {"O": -1.25}, "search": "Of 4 structures relaxed on PET-MAD, no other was distinct and low enough to try in DFT."}}, "r²SCAN+rVV10_structure": {"formula": "Ba8O24Ti8Cr14", "cell_A": [[3.965, 0.0, 0.0], [0.0, 3.965, 0.0], [0.0, 1.983, 43.23]], "atoms_x_y_z_A": "Cr 1.98 1.98 -5.98; Cr 0.00 0.00 -5.98; Cr 1.98 0.00 -4.58; Cr 0.00 1.98 -4.56; Cr 0.00 0.00 -3.12; Cr 1.98 1.98 -3.11; Cr 0.00 1.98 -1.80; Cr 1.98 0.00 -1.80; Ti 1.98 1.98 0.00; O 1.98 0.00 0.08; O 0.00 1.98 0.08; Ba 0.00 0.00 2.04; O 1.98 1.98 2.14; Ti 1.98 1.98 3.99; O 1.98 0.00 4.11; O 0.00 1.98 4.11; Ba 0.00 0.00 6.07; O 1.98 1.98 6.19; Ti 1.98 1.98 8.03; O 1.98 0.00 8.17; O 0.00 1.98 8.17; Ba 0.00 0.00 10.12; O 1.98 1.98 10.24; Ti 1.98 1.98 12.08; O 1.98 0.00 12.22; O 0.00 1.98 12.22; Ba 0.00 0.00 14.18; O 1.98 1.98 14.31; Ti 1.98 1.98 16.14; O 1.98 0.00 16.29; O 0.00 1.98 16.29; Ba 0.00 0.00 18.23; O 1.98 1.98 18.38; Ti 1.98 1.98 20.20; O 1.98 0.00 20.37; O 0.00 1.98 20.37; Ba 0.00 0.00 22.30; O 1.98 1.98 22.46; Ti 1.98 1.98 24.27; O 1.98 0.00 24.47; O 0.00 1.98 24.47; Ba 0.00 0.00 26.38; O 1.98 1.98 26.60; Ti 1.98 1.98 28.38; O 1.98 0.00 28.64; O 0.00 1.98 28.64; Ba 0.00 0.00 30.48; O 1.98 1.98 31.08; Cr 1.98 1.98 32.83; Cr 0.00 0.00 33.23; Cr 1.98 0.00 34.38; Cr 0.00 1.98 34.39; Cr 1.98 1.98 35.84; Cr 0.00 0.00 35.88"}}, "notes_on_the_results": {"doubts": ["With the film polarised upwards, it didn't keep its starting state throughout. Its polarisation reversed.", "With the film polarised upwards, in r²SCAN+rVV10 a band edge at a face is past the Fermi level, so carriers have spilled into the film and fill its middle. ", "With the film polarised upwards, the bottom face's electron barrier hardly rises from PBEsol to r²SCAN+rVV10, though the gap does, so electrons in the film probably pin it, and its value with HSE06's edges may be too high.", "With the film polarised downwards, in r²SCAN+rVV10 a band edge at a face is past the Fermi level, so carriers have spilled into the film and fill its middle. ", "With the film polarised downwards, the bottom face's electron barrier hardly rises from PBEsol to r²SCAN+rVV10, though the gap does, so electrons in the film probably pin it, and its value with HSE06's edges may be too high."]}, "run_times": ["r²SCAN+rVV10 relaxation of the film's bulk crystal in VASP (5 atoms): 494 s on 32 vCPUs (AMD EPYC).", "r²SCAN+rVV10, PBEsol, LDA, RPBE, TASK band edges of the film's bulk crystal in VASP (5 atoms): 51 s on 32 vCPUs (AMD EPYC).", "HSE06 band edges of the film's bulk crystal in VASP (5 atoms): 881 s on 32 vCPUs (AMD EPYC).", "r²SCAN+rVV10 Berry phases and PBEsol optical permittivity of the film's bulk crystal in VASP (5 atoms): 1,003 s on 32 vCPUs (AMD EPYC).", "r²SCAN+rVV10 relaxation of an electrode's bulk crystal in VASP (2 atoms): 142 s on 16 vCPUs (AMD EPYC).", "search for an interface's structure with the learned potential PET-MAD, 4 runs (31 to 32 atoms): 28 to 38 s each on 8 vCPUs (Intel Xeon).", "first relaxation of a capacitor with the learned potential PET-MAD, 2 runs (54 atoms): 15 s each on 8 vCPUs (AMD EPYC).", "r²SCAN+rVV10 relaxation of a capacitor in VASP, with steps from PET-MAD, 7 runs (54 atoms): 1,057 to 3,257 s each on 32 vCPUs (AMD EPYC, Intel Xeon).", "r²SCAN+rVV10 single point of a capacitor in VASP, with Bader charges by critic2, 6 runs (54 atoms): 398 to 872 s each on 32 vCPUs (AMD EPYC, Intel Xeon).", "PBEsol, LDA, RPBE single points of a capacitor in VASP, 2 runs (54 atoms): 448 to 700 s each on 32 vCPUs (AMD EPYC).", "PBEsol single point of a capacitor in VASP, 2 runs (54 atoms): 318 to 374 s each on 32 vCPUs (AMD EPYC).", "r²SCAN+rVV10 single point of a capacitor with spin in VASP, 2 runs (54 atoms): 1,398 to 4,146 s each on 32 vCPUs (AMD EPYC, Intel Xeon).", "single points of a capacitor in VASP, with no result, 2 runs: 722 to 800 s each on 32 vCPUs (AMD EPYC).", "r²SCAN+rVV10 band edges and Berry phase of a crystal that repeats the film's middle in VASP, 2 runs (5 atoms): 91 to 114 s each on 32 vCPUs (AMD EPYC)."]}